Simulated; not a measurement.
{"material": "amorphous SiO₂/largely crystalline HfO₂ with an oxide layer of 50% Ca and 50% Mg, at 10.9×10¹⁴ cations/cm²", "family": "thinner and thicker dipole layers between amorphous silica and largely crystalline hafnia", "design": {"dopant": "Ca", "codopant": "Mg", "share": 50, "cations": 12}, "added_cations_1e14_per_cm2": {"Ca": 5.44, "Mg": 5.44}, "method": "Learned potentials made this structure. NEP89 quenched the two films, and PET-MAD relaxed them, and then, with every mass set to 25 u, melted the middle of the stack at 5000 K, held it at 3200 K for 4.5 ps, cooled it to 1400 K in 9 ps and then to 100 K, and relaxed it. r²SCAN at 500 eV (PAW, Γ point, dipole correction) then relaxed it for up to 12 steps, towards 0.12 eV/Å. Atoms tagged 0 stayed where the potentials put them, and those tagged 2 moved as one body. The undoped stacks' and crystalline oxides' values were calculated beforehand in the DFT code, with the same PAW files. A threshold shift is the vacuum step of a blank, which is the same stack with a layer of HfO₂, less this stack's. The blank's layer has as many cations as this one. What HSE06 adds to the blank is taken from a blank with eight. No cell was tested for whether bonds still join the silica to the hafnia.", "check_against_measurements": "At this dose the method failed its check. With La, Al and Y, mean shifts from the blank were 0.37 V off, where predicting no shift gives 0.29, though the three came out in the measured order. From the stack with no layer, which wasn't the check's zero, they were 0.20 V off. The measured values were interpolated or scaled from other doses, and the other elements and quantities are unchecked at this one. No measured shift was compared for Ca. Measured with Mg alone, in other stacks: −0.2 V (Ritzenthaler et al., ICICDT 2015) and −0.5 V (Sato et al., VLSI Symposium 2008), both at unknown doses.", "limits": "There is no silicon channel, gate metal or fixed charge, and the layer was put at the interface by hand. The potentials have no explicit long-range electrostatics. PET-MAD's energies favour large dipoles more than r²SCAN's do, so it probably exaggerates differences between layers. The slab's free faces can set its gap. The melt's height is fixed by an assumed volume for each oxide, which the added thickness mostly repeats.", "note": "This is one small glass. Its step scatters from glass to glass by 0.6 to 1.2 V, depending on the layer, so only the mean of many is a prediction. A state's shares are as the DFT code divides it among the atoms, and another division would give other shares.", "zero_of_the_shifts": "The blank only adds HfO₂ to HfO₂, which should shift nothing, yet its vacuum step lies 0.41 ± 0.05 V from that of the stack with no layer, for an unknown cause. So the zero of these shifts is unsure by about that much, and those from the blank were mostly more negative than the measured ones.", "threshold_shift_of_all_cells_V": {"mean": -1.0, "standard_error": 0.08, "cells": 127, "mean_from_the_stack_with_no_layer": -0.579}, "r2SCAN": {"vacuum_step_hafnia_less_silica_eV": 0.425, "slab_gap_eV": 3.687, "highest_filled_state_shares": {"Si": 0.0, "O": 0.95, "Hf": 0.05, "Ca": 0.0, "Mg": 0.0}, "lowest_empty_state_shares": {"Si": 0.3, "O": 0.66, "Hf": 0.0, "Ca": 0.01, "Mg": 0.02}, "threshold_shift_V": -2.179, "largest_force_left_eV_per_angstrom": 0.112, "dopants": {"Ca": {"effective_coordination_number": 5.12, "oxygen_bond_angstrom": 2.367, "share_of_its_oxygens_on_Si": 0.36, "share_of_its_oxygens_on_Hf": 0.64}, "Mg": {"effective_coordination_number": 4.3, "oxygen_bond_angstrom": 2.025, "share_of_its_oxygens_on_Si": 0.48, "share_of_its_oxygens_on_Hf": 0.52}}, "Si_O_Si_bridges": 42, "oxygens_on_one_Si": 12, "O_O_bonds": 0}, "structure_from_the_learned_potentials": {"cell_angstrom": [10.5, 10.5, 29.0], "elements": "Si O O O O O O O O O Si O Si O O Si Si Si O O O O Si O O O O O Si O O Si O O O Si Si O O O O O O O O Si O Si O O Si Si Si O Si Si Si Si O O Si O O Si O O O Si O O Si O O O Hf Hf Hf O O Hf Hf O O O O Hf O O O Hf O O Hf O O O Hf O O Hf Hf Hf O Hf O O O O Hf O Hf O O O Hf Hf O O O O Hf O Hf O Hf O O O O Hf O O O O O O O Hf O O O O Hf Hf O Ca O Ca O O O Ca O O Ca Mg Mg O O Mg O Ca O Mg Mg Ca O Mg", "tags": "101111111000101100001001001001001111110001001000101111111000110011000111211211111111222211121212121221211221222221112122212122121222112111211222111111111111111111111111", "positions_angstrom": [[5.724, 3.647, 11.365], [1.604, 3.578, 8.529], [8.954, 1.419, 9.797], [3.242, 5.777, 10.167], [8.273, 5.805, 12.333], [7.938, 9.568, 9.579], [7.14, 0.436, 11.607], [5.694, 5.08, 10.58], [5.287, 9.484, 10.519], [5.848, 6.997, 8.892], [1.526, 3.075, 6.996], [8.261, 9.441, 5.265], [8.086, 1.712, 11.163], [1.726, 1.472, 6.931], [0.159, 4.181, 13.056], [1.358, 4.102, 11.992], [8.939, 3.014, 5.911], [4.393, 4.19, 6.938], [9.164, 0.213, 7.388], [5.529, 4.785, 5.88], [3.195, 0.589, 10.236], [5.599, 0.946, 6.094], [9.341, 0.075, 5.771], [9.731, 7.768, 12.032], [7.541, 5.536, 7.45], [2.897, 3.779, 6.333], [3.809, 1.103, 12.774], [0.413, 10.182, 5.509], [8.28, 0.438, 8.709], [1.804, 7.468, 12.02], [4.138, 5.215, 8.171], [7.196, 8.347, 5.897], [0.938, 4.858, 10.606], [7.168, 8.224, 11.72], [0.527, 8.587, 9.982], [0.644, 8.513, 11.595], [1.626, 8.216, 8.858], [5.553, 0.063, 14.859], [1.435, 9.415, 7.749], [3.192, 10.084, 5.861], [8.231, 4.339, 5.208], [9.096, 2.001, 12.339], [5.116, 2.912, 7.634], [6.744, 0.899, 8.424], [8.31, 6.803, 9.755], [7.1, 5.345, 5.89], [7.702, 2.66, 6.935], [7.386, 6.855, 8.393], [3.099, 8.484, 9.51], [7.171, 6.848, 5.21], [1.896, 5.176, 9.319], [4.763, 5.864, 9.517], [3.358, 1.752, 11.392], [7.108, 2.956, 10.846], [4.006, 9.829, 9.592], [8.335, 7.061, 11.376], [6.872, 9.558, 10.8], [1.708, 10.411, 6.492], [7.702, 8.119, 7.427], [9.097, 1.572, 5.12], [4.295, 10.167, 15.768], [4.679, 9.371, 17.137], [4.488, 10.1, 8.09], [6.295, 1.896, 7.232], [1.466, 6.587, 8.506], [1.843, 2.528, 11.607], [5.653, 8.899, 5.915], [4.717, 10.113, 6.48], [10.487, 3.394, 6.422], [4.402, 2.852, 10.835], [2.468, 6.488, 13.147], [2.606, 4.891, 12.692], [4.634, 6.01, 23.88], [8.64, 5.9, 19.6], [9.973, 9.266, 17.523], [6.073, 9.513, 22.354], [7.775, 1.953, 16.897], [1.922, 2.881, 17.098], [3.596, 6.683, 19.36], [5.025, 10.414, 18.807], [4.878, 6.027, 18.115], [3.383, 9.216, 14.797], [8.446, 0.139, 17.451], [6.165, 5.885, 20.184], [2.192, 6.012, 23.829], [0.822, 2.512, 22.348], [9.885, 9.512, 23.88], [4.958, 0.763, 22.062], [6.596, 7.249, 17.914], [4.03, 2.692, 17.33], [6.424, 9.516, 20.03], [10.207, 7.762, 22.066], [7.819, 6.115, 16.425], [4.959, 7.761, 22.067], [9.101, 5.244, 15.113], [10.208, 4.263, 22.064], [1.181, 1.097, 16.107], [2.192, 2.513, 23.822], [6.929, 4.58, 17.595], [8.739, 4.261, 23.457], [6.076, 2.512, 22.358], [7.276, 4.16, 19.661], [9.885, 6.012, 23.88], [7.392, 7.61, 19.709], [3.907, 6.169, 16.449], [4.958, 4.261, 22.066], [2.234, 0.76, 21.866], [0.174, 4.858, 17.744], [0.824, 6.013, 22.354], [2.192, 9.516, 23.827], [3.486, 4.26, 23.454], [7.443, 2.515, 23.836], [7.486, 4.258, 21.873], [6.595, 6.656, 15.045], [0.186, 2.931, 18.343], [10.366, 6.503, 18.799], [7.486, 0.767, 21.873], [4.132, 4.195, 18.646], [7.485, 7.762, 21.872], [4.633, 9.511, 23.878], [3.486, 0.76, 23.452], [1.022, 2.471, 20.138], [6.073, 6.011, 22.356], [5.882, 1.526, 17.608], [3.487, 7.76, 23.455], [7.443, 9.515, 23.827], [3.458, 9.596, 19.678], [2.236, 4.264, 21.868], [0.923, 9.528, 20.339], [8.738, 7.761, 23.456], [9.887, 2.511, 23.877], [10.207, 0.761, 22.062], [1.095, 7.99, 18.133], [1.113, 6.01, 20.227], [4.634, 2.509, 23.88], [0.63, 9.675, 15.936], [6.32, 2.599, 20.273], [2.018, 0.587, 19.795], [7.443, 6.013, 23.829], [1.26, 1.402, 14.201], [9.082, 8.608, 19.326], [2.236, 7.762, 21.872], [0.823, 9.512, 22.352], [8.739, 0.762, 23.457], [4.564, 3.18, 15.53], [4.872, 5.161, 14.615], [5.824, 3.659, 12.967], [8.211, 3.771, 13.515], [0.623, 0.677, 18.214], [9.974, 2.348, 16.437], [3.675, 1.446, 18.974], [8.478, 0.449, 19.91], [9.282, 7.414, 16.969], [3.265, 0.854, 16.253], [2.299, 7.728, 16.154], [0.346, 1.338, 12.525], [2.45, 10.398, 13.549], [0.934, 9.94, 12.28], [8.7, 2.741, 18.83], [9.928, 6.126, 13.506], [3.965, 6.905, 13.468], [5.629, 8.328, 13.88], [1.339, 6.466, 14.361], [2.902, 4.956, 20.085], [5.51, 1.987, 14.263], [0.663, 4.311, 15.47], [7.359, 2.353, 15.072], [2.305, 8.012, 19.884]]}, "structure_after_r2SCAN": {"cell_angstrom": [10.5, 10.5, 29.0], "elements": "Si O O O O O O O O O Si O Si O O Si Si Si O O O O Si O O O O O Si O O Si O O O Si Si O O O O O O O O Si O Si O O Si Si Si O Si Si Si Si O O Si O O Si O O O Si O O Si O O O Hf Hf Hf O O Hf Hf O O O O Hf O O O Hf O O Hf O O O Hf O O Hf Hf Hf O Hf O O O O Hf O Hf O O O Hf Hf O O O O Hf O Hf O Hf O O O O Hf O O O O O O O Hf O O O O Hf Hf O Ca O Ca O O O Ca O O Ca Mg Mg O O Mg O Ca O Mg Mg Ca O Mg", "tags": "101111111000101100001001001001001111110001001000101111111000110011000111211211111111222211121212121221211221222221112122212122121222112111211222111111111111111111111111", "positions_angstrom": [[5.705, 3.635, 11.345], [1.604, 3.578, 8.529], [8.954, 1.424, 9.786], [3.239, 5.778, 10.162], [8.274, 5.79, 12.307], [7.937, 9.564, 9.562], [7.163, 0.42, 11.597], [5.692, 5.075, 10.568], [5.288, 9.496, 10.506], [5.848, 6.997, 8.892], [1.526, 3.075, 6.996], [8.261, 9.441, 5.265], [8.069, 1.72, 11.146], [1.726, 1.472, 6.931], [0.149, 4.179, 13.046], [1.347, 4.1, 11.988], [8.939, 3.014, 5.911], [4.393, 4.19, 6.938], [9.164, 0.213, 7.388], [5.529, 4.785, 5.88], [3.179, 0.599, 10.206], [5.599, 0.946, 6.094], [9.341, 0.075, 5.771], [9.713, 7.778, 12.011], [7.541, 5.536, 7.45], [2.897, 3.779, 6.333], [3.782, 1.092, 12.747], [0.413, 10.182, 5.509], [8.28, 0.438, 8.709], [1.789, 7.466, 11.983], [4.138, 5.215, 8.171], [7.196, 8.347, 5.897], [0.925, 4.856, 10.598], [7.158, 8.207, 11.689], [0.519, 8.6, 9.972], [0.628, 8.518, 11.586], [1.624, 8.218, 8.863], [5.526, 0.069, 14.866], [1.435, 9.415, 7.749], [3.192, 10.084, 5.861], [8.231, 4.339, 5.208], [9.066, 2.034, 12.322], [5.116, 2.912, 7.634], [6.744, 0.899, 8.424], [8.32, 6.796, 9.738], [7.1, 5.345, 5.89], [7.702, 2.66, 6.935], [7.386, 6.855, 8.393], [3.098, 8.488, 9.508], [7.171, 6.848, 5.21], [1.89, 5.183, 9.327], [4.76, 5.864, 9.518], [3.332, 1.756, 11.376], [7.059, 2.922, 10.78], [4.0, 9.837, 9.593], [8.329, 7.053, 11.365], [6.874, 9.55, 10.789], [1.708, 10.411, 6.492], [7.702, 8.119, 7.427], [9.097, 1.572, 5.12], [4.262, 10.178, 15.773], [4.632, 9.396, 17.148], [4.488, 10.1, 8.09], [6.295, 1.896, 7.232], [1.465, 6.59, 8.502], [1.823, 2.53, 11.587], [5.653, 8.899, 5.915], [4.717, 10.113, 6.48], [10.487, 3.394, 6.422], [4.366, 2.866, 10.819], [2.459, 6.498, 13.118], [2.597, 4.897, 12.665], [4.6, 6.029, 23.848], [8.597, 5.912, 19.564], [9.935, 9.278, 17.487], [6.039, 9.532, 22.321], [7.731, 1.975, 16.894], [1.88, 2.898, 17.068], [3.551, 6.719, 19.309], [4.988, 10.453, 18.809], [4.834, 6.056, 18.076], [3.377, 9.209, 14.786], [8.41, 0.161, 17.428], [6.115, 5.899, 20.138], [2.158, 6.031, 23.796], [0.788, 2.531, 22.316], [9.851, 9.531, 23.847], [4.924, 0.782, 22.03], [6.563, 7.258, 17.873], [3.985, 2.71, 17.297], [6.394, 9.53, 20.001], [10.173, 7.781, 22.033], [7.784, 6.126, 16.409], [4.925, 7.78, 22.034], [9.092, 5.246, 15.106], [10.174, 4.282, 22.032], [1.13, 1.117, 16.084], [2.158, 2.532, 23.789], [6.91, 4.571, 17.554], [8.705, 4.28, 23.424], [6.042, 2.531, 22.326], [7.234, 4.176, 19.638], [9.851, 6.031, 23.847], [7.345, 7.623, 19.683], [3.876, 6.195, 16.396], [4.924, 4.28, 22.033], [2.2, 0.779, 21.834], [0.143, 4.875, 17.729], [0.79, 6.032, 22.321], [2.158, 9.535, 23.794], [3.452, 4.279, 23.422], [7.409, 2.534, 23.803], [7.452, 4.277, 21.84], [6.584, 6.637, 14.999], [0.138, 2.943, 18.319], [10.322, 6.526, 18.774], [7.452, 0.786, 21.84], [4.093, 4.221, 18.597], [7.451, 7.781, 21.84], [4.599, 9.53, 23.845], [3.452, 0.779, 23.419], [0.977, 2.496, 20.107], [6.039, 6.03, 22.323], [5.83, 1.535, 17.562], [3.453, 7.779, 23.423], [7.409, 9.534, 23.794], [3.427, 9.625, 19.671], [2.202, 4.283, 21.835], [0.87, 9.556, 20.294], [8.704, 7.78, 23.423], [9.853, 2.53, 23.844], [10.173, 0.78, 22.029], [1.054, 8.008, 18.098], [1.078, 6.041, 20.188], [4.6, 2.528, 23.848], [0.598, 9.692, 15.902], [6.277, 2.611, 20.231], [1.976, 0.608, 19.771], [7.409, 6.032, 23.796], [1.236, 1.42, 14.179], [9.047, 8.581, 19.271], [2.202, 7.781, 21.839], [0.789, 9.531, 22.32], [8.705, 0.78, 23.424], [4.51, 3.199, 15.49], [4.847, 5.166, 14.578], [5.822, 3.645, 12.941], [8.199, 3.775, 13.546], [0.575, 0.702, 18.181], [9.93, 2.372, 16.402], [3.616, 1.468, 18.928], [8.489, 0.46, 19.905], [9.247, 7.438, 16.903], [3.217, 0.864, 16.207], [2.262, 7.751, 16.149], [0.309, 1.34, 12.524], [2.426, 10.411, 13.565], [0.91, 9.94, 12.275], [8.66, 2.749, 18.806], [9.912, 6.126, 13.507], [3.959, 6.914, 13.411], [5.588, 8.346, 13.922], [1.332, 6.48, 14.327], [2.851, 4.982, 20.044], [5.488, 1.989, 14.274], [0.658, 4.333, 15.483], [7.319, 2.38, 15.067], [2.257, 8.043, 19.856]]}, "run_times": ["melt and quench of 2 cells with the learned potential PET-MAD, 64 runs (168 atoms): 3,122 to 6,261 s each on 4 vCPUs (AMD EPYC, Intel Xeon).", "r²SCAN relaxation, 127 runs (168 atoms): 114 to 1,164 s each on 16 vCPUs (AMD EPYC, Intel Xeon).", "HSE06 single point, 4 runs (168 atoms): 612 to 856 s each on 16 vCPUs (AMD EPYC, Intel Xeon)."]}